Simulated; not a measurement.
{"formula": "Cs3US4", "space_group": "Cmmm", "property": "altermagnetism and spin splitting", "method": {"name": "r²SCAN+rVV10", "program": "dft", "known_error": "Its classing of a given order agreed with a second analysis for all 137 antiferromagnets in our tests, so it is as sure as the calculated order and structure."}, "notes": ["The values leave out spin–orbit coupling.", "The remaining notes are on the crystal's structure and ground state.", "A partly filled 5f shell has several states in r²SCAN, and a calculation can end in one that is up to 0.1 eV per atom above the lowest, with another gap and another ranking of the magnetic orders.", "The moments on uranium are the spins alone, without the orbital moment, which opposes the spin and is usually as large or larger. The real moments on uranium, and their order, may be quite different, or they may vanish.", "r²SCAN puts the filled 5f levels of uranium too high and the empty ones too low, so the real gap may be much wider than r²SCAN's.", "With spin–orbit coupling a gap in r²SCAN+rVV10 is usually too narrow, so it needn't be nearer the real one than the gap without.", "r²SCAN+rVV10 can choose the wrong magnetic order, or give one to a crystal that really has none."], "caution": "The crystal's structure or ground state is in some doubt; see the notes after the results.", "values": {"is_altermagnet": false, "largest_spin_moment_within_a_sphere_μB": 1.18}, "structure": {"cell": {"a": 9.532, "b": 13.69, "c": 4.248}, "sites": [["Cs", "2a", 0, 0, 0], ["Cs", "4f", 0.25, 0.25, 0.5], ["U", "2b", 0.5, 0, 0], ["S", "4h", 0.3133, 0, 0.5], ["S", "4i", 0, 0.3173, 0]], "relaxed_in": "r²SCAN+rVV10", "starting_structure": "a calculated one from the Alexandria database"}, "ground_state": {"method": "r²SCAN+rVV10", "program": "dft", "energy_above_hull_meV_per_atom": 53, "magnetic_order": "antiferromagnetic"}, "notes_on_the_results": {"notes": ["In the calculated order, spins are opposed in all of the U–U pairs at 4.25 Å. The real crystal's pattern can be another.", "It isn't an altermagnet, since a translation takes one spin's atoms to the other's, which makes the two spins' bands the same at every k-point. None of the orders that were searched is one.", "The remaining notes are on the crystal's structure and ground state.", "The crystal lies 53 meV per atom above another structure of this formula, one built by analogy with a form of K₃US₄, in space group P2/c."]}}